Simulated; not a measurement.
{"formula": "SrCa4Mg2", "space_group": "Cmmm", "property": "electric field gradients and quadrupole couplings", "method": {"name": "r²SCAN", "program": "dft", "known_error": "In our tests on 74 crystals, 83 quadrupole couplings of various elements lay typically 10% from the measured ones, and within 25% four times in five, though small ones can be far off."}, "notes": ["The gradients are for atoms at rest. Vzz is the tensor's principal value of largest size. A coupling is the size of eQVzz/h, for the isotope's tabulated quadrupole moment Q (Stone, IAEA, INDC(NDS)-0833, 2021). A site's number counts its element's sites in the structure's order."], "caution": "Some of these results are doubtful; see the notes after them.", "values": {"sites": {"Sr": {"Vzz_1e21_V_per_m2": -1.44, "asymmetry": 0.67, "isotope": "87Sr", "quadrupole_coupling_size_MHz": 10.6, "highest_NQR_line_MHz": 1.71}, "Ca1": {"Vzz_1e21_V_per_m2": 1.13, "asymmetry": 0.1, "isotope": "43Ca", "quadrupole_coupling_size_MHz": 1.12, "highest_NQR_line_MHz": 0.239}, "Ca2": {"Vzz_1e21_V_per_m2": -0.47, "asymmetry": 0.35, "isotope": "43Ca", "quadrupole_coupling_size_MHz": 0.467, "highest_NQR_line_MHz": 0.099}, "Mg": {"Vzz_1e21_V_per_m2": 1.16, "asymmetry": 0.17, "Vzz_axis": "along c", "isotope": "25Mg", "quadrupole_coupling_size_MHz": 5.6, "highest_NQR_line_MHz": 1.67}}}, "structure": {"cell": {"a": 6.039, "b": 22.669, "c": 4.01}, "sites": [["Sr", "2a", 0, 0, 0], ["Ca", "4i", 0, 0.3046, 0], ["Ca", "4j", 0, 0.1531, 0.5], ["Mg", "4j", 0, 0.4323, 0.5]], "relaxed_in": "r²SCAN", "starting_structure": "a calculated one from the Alexandria database"}, "ground_state": {"method": "r²SCAN", "program": "dft", "energy_above_hull_meV_per_atom": 93, "magnetic_order": "none"}, "notes_on_the_results": {"notes": ["At Sr, Ca1 and Ca2, a coarser mesh of k-points may change the gradient by up to a quarter, or by 0.04 × 10²¹ V/m² where it is small."]}, "run_times": {"this_property": ["r²SCAN single point with electric field gradients, 2 runs (7 atoms): 10 s (704 k-points) and 14 s (1,500 k-points) on 16 vCPUs (AMD EPYC)."]}}